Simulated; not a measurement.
{"formula": "MgAu2ZnAl", "space_group": "P3m1", "property": "Mössbauer parameters", "of": {"nucleus": "197Au"}, "method": {"name": "r²SCAN", "program": "dft", "known_error": "Those of linear gold(I) were 11 to 38% too small, and those of square-planar gold(III) up to 1.9 mm/s off, most of all where the measured one is near zero."}, "notes": ["Spin–orbit coupling is left out, which can move the gradients at and beside Au. In our tests it moved some heavy elements' by next to nothing, and Bi's in Bi₂Se₃ by over half.", "The line was fitted to shifts from −1.47 to +2.45 mm/s, so one outside that range may be further off."], "caution": "Some of these results are doubtful; see the notes after them.", "structure": {"cell": {"a": 4.461, "c": 5.22}, "sites": [["Mg", "1a", 0, 0, 0], ["Au", "1b", "1/3", "2/3", 0.182], ["Au", "1c", "2/3", "1/3", 0.8416], ["Zn", "1b", "1/3", "2/3", 0.6662], ["Al", "1c", "2/3", "1/3", 0.36]], "relaxed_in": "r²SCAN", "starting_structure": "a calculated one from the Alexandria database"}, "values": {"sites": {"Au1": {"isomer_shift_mm_per_s": null, "quadrupole_splitting_mm_per_s": -0.94, "Vzz_1e21_V_per_m2": -8.9, "asymmetry": 0, "Vzz_axis": "along c (towards a neighbouring Zn)"}, "Au2": {"isomer_shift_mm_per_s": null, "quadrupole_splitting_mm_per_s": -0.93, "Vzz_1e21_V_per_m2": -8.73, "asymmetry": 0, "Vzz_axis": "along c (towards a neighbouring Al)"}}}, "ground_state": {"method": "r²SCAN", "program": "dft", "energy_above_hull_meV_per_atom": 16, "magnetic_order": "none"}, "notes_on_the_results": {"notes": ["The parameters are for atoms at rest. Velocities are for the γ ray of 77.3 keV. The splitting has the sign of eQVzz, for the ground level's tabulated quadrupole moment Q of +547 mb (Stone, IAEA, INDC(NDS)-0833, 2021). A site's number counts its element's sites in the structure's order.", "At Au1 the isomer shift comes out as +4.23 mm/s.", "At Au1, a coarser mesh of k-points changes the quadrupole splitting by 0.07 mm/s.", "At Au2 the isomer shift comes out as +4.47 mm/s.", "At Au2, a coarser mesh of k-points changes the quadrupole splitting by 0.07 mm/s.", "By Löwdin's projections in the DFT code, Au1's d orbitals hold 9.70 electrons, and dxy + dx²−y² − (dxz + dyz)/2 − dz² is +0.01, with z along the axis of Vzz; Au2's d orbitals hold 9.73 electrons, and dxy + dx²−y² − (dxz + dyz)/2 − dz² is +0.08, with z along the axis of Vzz. These counts move charge from anions to cations, so they compare only between sites with like neighbours, and to about 0.03 electron. A positive imbalance makes Vzz more positive, but uneven p orbitals, which aren't counted, often outweigh it.", "The isomer shift is against a source in Pt, from the density at the nucleus by a straight line that is fitted to the measured shifts of 12 sites. It misses those by nearly a fifth of their range, so the shift isn't given as a value."]}, "run_times": {"this_property": ["r²SCAN single point with electric field gradients (5 atoms, 5,184 k-points): 2.6 min on 4 vCPUs (Intel Xeon).", "r²SCAN single point with electric field gradients on a coarser k-mesh as a check (5 atoms, 2,304 k-points): 24 s on 4 vCPUs (Intel Xeon).", "r²SCAN single point (5 atoms, 1,152 k-points): 19 s on 4 vCPUs (AMD EPYC).", "Together these used 13 vCPU-minutes."]}}